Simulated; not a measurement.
{"formula": "VMo", "space_group": "Imma", "property": "plasma frequency and Fermi velocity", "method": {"name": "r²SCAN", "program": "The DFT code and BoltzTraP2 26.3.1", "known_error": "In our tests on 28 metals, its plasma frequencies missed the measured ones by 13% in the median and were mostly too high, most of all in the magnets Fe and FeSn, at 1.7 and 2.6 times the measured."}, "notes": ["BoltzTraP2 interpolated the bands from 578 irreducible k-points. The sums over the Fermi surface are at 300 K, without spin–orbit coupling. The plasma frequency is Drude's, unscreened. All electrons are taken to have one mean free path λ, which isn't calculated. Correlations that make electrons heavier are left out."], "structure": {"cell": {"a": 3.066, "b": 4.261, "c": 8.789}, "sites": [["V", "4e", 0, 0.25, 0.1227], ["Mo", "4e", 0, 0.25, 0.6262]], "relaxed_in": "r²SCAN", "starting_structure": "a calculated one from the Alexandria database"}, "values": {"plasma_frequency_eV": 6.4, "rms_fermi_velocity_1e5_m_per_s": 5.81, "resistivity_times_mean_free_path_1e-16_ohm_m2": 7.52, "lowest_plasma_frequency_eV": 5.53, "highest_plasma_frequency_eV": 7.04, "resistivity_times_mean_free_path_along_best_axis_1e-16_ohm_m2": 6.42, "resistivity_times_mean_free_path_along_worst_axis_1e-16_ohm_m2": 9.42}, "ground_state": {"method": "r²SCAN", "program": "dft", "energy_above_hull_meV_per_atom": 0, "magnetic_order": "none"}, "notes_on_the_results": {"notes": ["The plasma frequency is 7.04 eV along a, 6.55 along b and 5.53 along c, with a root mean square of 6.40. On their own k-mesh, these sums have 0.67 states per eV and atom at the Fermi level.", "The resistivity times λ is 6.42 × 10⁻¹⁶ Ω m² along a, 7.30 along b and 9.42 along c, with a harmonic mean of 7.52."]}, "run_times": {"this_property": ["r²SCAN single point with band energies, 3 runs (4 atoms, 960 k-points): from 14 s (bands at 320 k-points) to 19 s (bands at 210 k-points) on 4 vCPUs (Intel Xeon), summing to 50 s.", "BoltzTraP2, band interpolation and Boltzmann transport, 2 runs (4 atoms, 6 bands): 13 s (578 irreducible k-points) and 14 s (210 irreducible k-points) on 4 vCPUs (AMD EPYC).", "Together these used 5.1 vCPU-minutes."]}}